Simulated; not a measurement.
{"formula": "Eu5Si3", "space_group": "I4/mcm", "property": "magnetic ground state among collinear orders", "method": {"name": "r²SCAN", "program": "dft", "known_error": "On compounds whose moments are Eu's in our tests, it told rightly whether a magnet has a net moment or is an antiferromagnet in 40 of 65, gave a net moment to 25 of the 51 antiferromagnets, and gave moments to all 6 that have no magnetic order. Its competing phases and elements may have used one too. Put on one zero, their energies agreed within 0.13 meV per atom in nine of ten, but about one magnetic run in fifty ended in another state."}, "notes": ["The moments are spins alone, and a site's is that within a sphere whose radius is about 0.4 of its atom's shortest bond.", "A label such as Eu1 counts that element's sites, in the structure's order.", "The polarisation is averaged over about 0.1 eV.", "Eu's filled 4f levels lie too high, and can add states of one spin at the Fermi level, so the polarisation may be far too large.", "r²SCAN puts Eu's filled 4f levels too high, which narrows the gap of a compound of divalent Eu or closes it, and its volume can be 5% too small.", "r²SCAN can choose the wrong magnetic order in a metal."], "caution": "Some of these results are doubtful; see the notes after them.", "values": {"magnetic_order": "ferromagnetic", "kind_of_order_is_decided_in_this_method": true, "net_moment_μB_per_formula_unit": 35.17, "magnetisation_T": 1.82, "site_moments_μB": {"Eu1": 6.82, "Eu2": 6.82, "Si1": -0.23, "Si2": -0.09}, "spin_polarisation_at_fermi_level_percent": 86, "list_of_orders": [{"order": "parallel spins", "energy_meV_per_magnetic_atom": 0}, {"order": "spins opposed in none of the Eu2–Eu2 pairs at 3.47 Å, half of the Eu1–Eu2 pairs at 3.60 Å and all of the Eu2–Eu2 pairs at 4.32 Å", "energy_meV_per_magnetic_atom": 10.0}, {"order": "spins opposed in none of the Eu2–Eu2 pairs at 3.47 Å, all of the Eu1–Eu2 pairs at 3.60 Å and none of the Eu2–Eu2 pairs at 4.32 Å", "energy_meV_per_magnetic_atom": 14.6}, {"order": "spins opposed in all of the Eu2–Eu2 pairs at 3.47 Å, half of the Eu1–Eu2 pairs at 3.60 Å and all of the Eu2–Eu2 pairs at 4.32 Å", "energy_meV_per_magnetic_atom": 37}]}, "structure": {"cell": {"a": 7.813, "c": 14.786}, "sites": [["Eu", "4c", 0, 0, 0], ["Eu", "16l", 0.1772, 0.6772, 0.1461], ["Si", "4a", 0, 0, 0.25], ["Si", "8h", 0.3906, 0.8906, 0]], "relaxed_in": "r²SCAN", "starting_structure": "a calculated one from the Materials Project"}, "ground_state": {"method": "r²SCAN", "program": "dft", "energy_above_hull_meV_per_atom": 0}, "notes_on_the_results": {"notes": ["By their coarse meshes of k-points, the list's energies can be several meV off.", "This is the lowest state found from 15 collinear starts. The list's distances and energies, per Eu, are from rougher runs with fewer k-points, on the structure relaxed from parallel spins. With the two compared states relaxed and with the full k-points, the best other state lies 8.6 meV per Eu higher. The list leaves out further states, from +35 up.", "It isn't a half-metal: the minority spin has a gap of 0.24 eV, but the Fermi level lies 0.26 eV below it."]}}